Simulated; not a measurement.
{"defect": "a vacancy of O", "place": "4.4 Å into the amorphous HfO₂ from interface 2, the lower cation-terminated (001) face of GaAs under HfO₂", "stack": "HfO₂ on Ga-terminated GaAs(001)", "series": ["the O vacancy in a stack of HfO₂ on Ga-terminated GaAs(001), by its depth at interface 2, the lower cation-terminated (001) face of GaAs under HfO₂"], "model": "The clean cell has 215 atoms and is 11.3 × 11.3 Å in the plane. It repeats 15 Å of GaAs and 13 Å of amorphous HfO₂, with no vacuum. The cell is a periodic stack of 15 Å of GaAs(001), at its own r²SCAN lattice in the plane, and 13 Å of amorphous HfO₂, of about 9.5 g/cm³. The channel's two faces have 30 Ga–O and 2 Ga–H bonds. The film has just enough oxygen to close every shell. The learned potentials NEP89 and PET-MAD melted the film and cooled it over about 160 ps, with restraints that kept the faces' chosen bonds, the layers and a small dipole, and kept it from crystallising. It was chosen from several such quenches for a clean gap and a weak field in the channel, in r²SCAN. r²SCAN made and undid 12 defects in it, to let it settle, and relaxed its atoms and its period. A real interface has many local structures, and this is only one model.", "method": "Plane-wave PAW DFT in our DFT code, with waves that fade out about a cutoff of 510 eV and end at 561, the one k-point (¼, ¼, ¼) and 0.01 eV of Gaussian smearing. The meta-GGA r²SCAN and the screened hybrid HSE06 each relaxed all the atoms, at a fixed lattice. The learned potential PET-MAD, which knows no charge, relaxed 36 starts near this site and proposed 4 forms. Rough neutral single points, and then the relaxed states' orbitals, suggested which charges could be stable with the Fermi level between about -1.6 and 2.8 eV on HSE06's scale below. No charge past ±4 was tried, nor past ±2 in a cell that differs from the clean one only by an O atom or an added H. r²SCAN relaxed the likeliest forms, and some that were built by rule, with the charge +2, +1 or 0. In each charge that it held, it also relaxed any new form among the lowest two that another learned potential found from those forms and 32 or more distortions. That search had two rounds, whose starts and forms are counted together, repeats included. The second had more and other distortions, and handed up to twice as many forms to r²SCAN. HSE06 relaxed the lowest of them and further starts, with the charge +2, +1 or 0. Each charge's lowest state was then solved again, in every functional, with a free spin and a search for lower electronic states. A charge counts only if it stays at the defect. Its periodic images are removed by this study's own solution of Komsa and Pasquarello's model, with a Gaussian charge and a fitted dipole between layers of calculated permittivity, lined up at the far atoms. As a check, HSE06 relaxed each state again in a cell of twice the area, without that search. A layer's band edges are calculated apart, in the same functional on a k-mesh, and lined up by the potential at its inner atoms. They are the bulk material's, and lack a thin layer's confinement, though a monolayer's are those of the lone sheet. A crystal's have r²SCAN's shift from spin–orbit coupling, which nothing else has, and a glass's lie in the tails of its bands. No energy has vibrations or temperature.", "known_errors": "Against 10 measured levels of dangling bonds at Si and SiC under SiO₂, HSE06 was 0.58 eV off on average (28% of the gap). That failed our check, as it did no better between like cases than predicting no change. On Si its +1/0 levels were on average 0.31 eV too low (28%), and its 0/−1 levels 0.13 eV too high (12%). On SiC those of a C adatom over a second-layer C, which may not be the measured centre, were 2.01 eV too high (62%). Against 46 measured levels of main-group defects in bulk crystals, placed in the middle of such stacks' channels, HSE06 gave a value for 43, and was 0.13 eV off on average (7% of the gap). That missed our marks, but beat predicting no change between like cases. Against 24 measured levels of transition metals placed likewise, HSE06 was 0.18 eV off on average (13% of the gap). That passed our check. Against 9 measured levels in insulators, which are less surely assigned, HSE06 gave a value for 7, and was 0.54 eV off on average (8% of the insulator's calculated gap), mostly too low. That missed our marks, but beat predicting no change between like cases. Against 36 measured valence offsets at insulators, HSE06 was 0.73 eV off on average (36% of their size), mostly too low. That missed our marks, but beat predicting no change between like cases. HSE06's isotropic hyperfine couplings were a median of 22% from 9 measured ones. That missed our marks, but beat predicting no change between like cases. This stack's HSE06 barrier for holes from GaAs into amorphous HfO₂, as a mean over its interfaces, is 0.19 eV (8%) under the median of 3 laboratories' measurements, which span 0.8 eV. This stack's HSE06 barrier for electrons from the valence edge of GaAs into amorphous HfO₂, as a mean over its interfaces, is 0.06 eV (2%) over one laboratory's measurement. A 4×4 k-mesh moved r²SCAN's formation energies of seven defects by up to 0.03 eV (about 1%) in a stack on Si that is 12 Å wide, and a Si vacancy's by 0.18 eV (about 5%) in one of 11 Å. The search for forms had one round unless the method says two, and it can miss a lower one, above all in a glass. After one round, a harder search put some charge over 0.1 eV lower in r²SCAN in 18 of 70 random defects, by 0.55 eV on average (19% of those formation energies) and up to 1.3. After two, a third round did so in 8 of 50 others, by 0.47 eV on average (23% of those formation energies) and up to 1.0. A state with fewer than two unpaired electrons had our DFT code's light search for lower electronic states, and its standard one lowered none of 180 such states. In 139 defects, VASP's r²SCAN levels on the same structures differed by 0.02 eV on average (0.8% of the first layer's HSE06 gap).", "notes": ["No vacancy was annealed. An ionic glass can close up around an ionised one, so charge +2 may reach lower forms, which would raise its levels. In two bulk cells of amorphous IGZO, anneals gained 0.5 to 0.9 eV, though much of that may have been the glass's own ageing.", "The defect may have further levels in its own layer's wider gap, since a charge whose orbital lies in the bands of GaAs can't be kept on it here.", "At a level outside the gap of GaAs, one of the two charges would in time give its carrier to those bands. It stays at the defect here, since this thin cell's gap is wider or its own atoms hold it."], "conventions": "Edges, levels and orbitals count from each functional's own valence edge of GaAs, where that layer comes nearest to the defect. A formation energy has the Fermi level there, and exchanges atoms with O₂ molecules. Atoms keep their numbers in the clean stack. The near atoms' places count from the defect's centre, with z across the layers. Each is at its periodic image nearest that, so a bond may cross the cell's edge. An IAO charge is an atom's charge in our DFT code's intrinsic atomic orbitals. A distortion includes any shift of whole layers against each other, which so small a cell can exaggerate.", "the_site_in_the_clean_stack_in_HSE06": {"atoms": [{"atom": "O158", "bonds_angstrom": ["Hf 2.102", "Hf 2.107", "Hf 2.146"], "bond_angles_degrees": [99.5, 105.2, 136.4], "iao_charge": -0.8}], "distances_between_its_neighbours_angstrom": [3.21, 3.38, 3.95]}, "band_edges_eV": {"HSE06": {"GaAs": {"valence": 0.0, "conduction": 1.25}, "amorphous HfO₂": {"valence": -2.17, "conduction": 3.39}}, "HISS": {"GaAs": {"valence": 0.0, "conduction": 1.62}, "amorphous HfO₂": {"valence": -2.56, "conduction": 3.8}}, "TASK": {"GaAs": {"valence": 0.0, "conduction": 1.56}, "amorphous HfO₂": {"valence": -1.75, "conduction": 3.57}}, "r²SCAN": {"GaAs": {"valence": 0.0, "conduction": 0.85}, "amorphous HfO₂": {"valence": -1.64, "conduction": 2.81}}, "G₀W₀ from HSE06, in the bulk crystal, on HSE06's scale, with no like correction to the defect's levels": {"known_error": "G₀W₀'s edges aren't shown to be better than the hybrids'. It has no vertex terms or vibrations, its gap of Si is 1.41 eV, or 26% over the 1.12 measured at room temperature, and a start from r²SCAN made seven crystals' gaps 6 to 15% narrower.", "GaAs": {"valence": -0.58, "conduction": 0.91}}}, "lowest held charges as the Fermi level rises through the gap of GaAs": {"HSE06": ["+2"], "HISS": ["+2"], "TASK": ["+2", "+1"], "r²SCAN": ["+2"]}, "charge_transition_levels": [{"charges": "+2/+1", "eV": {"HSE06": 1.58, "HISS": 1.77, "TASK": 1.31, "r²SCAN": 1.27}, "against GaAs": {"over the conduction edge": ["HSE06", "HISS", "r²SCAN"], "in the gap": ["TASK"]}, "in_HSE06": {"both_charges_can_be_the_lowest": true, "mass_weighted_distortion_angstrom_root_u": 7.4, "note": "The two charges differ in their bonds, so the distortion and any relaxation energy include that rebonding, which may have a barrier.", "from the edges of GaAs, eV": {"over_valence": 1.58, "under_conduction": -0.33}, "from the edges of amorphous HfO₂, eV": {"over_valence": 3.75, "under_conduction": 1.81}, "at the fixed atoms of charge +1": {"vertical_level_eV": 0.24, "relaxation_energy_eV": 1.34}, "eV in a cell of twice the area": 1.58}}, {"charges": "+1/0", "eV": {"HSE06": 1.75, "HISS": 1.96, "TASK": 1.87, "r²SCAN": 1.53}, "against GaAs": {"over the conduction edge": ["HSE06", "HISS", "TASK", "r²SCAN"]}, "in_HSE06": {"both_charges_can_be_the_lowest": true, "mass_weighted_distortion_angstrom_root_u": 7.9, "note": "The two charges differ in their bonds, so the distortion and any relaxation energy include that rebonding, which may have a barrier.", "from the edges of GaAs, eV": {"over_valence": 1.75, "under_conduction": -0.5}, "from the edges of amorphous HfO₂, eV": {"over_valence": 3.92, "under_conduction": 1.64}, "at the fixed atoms of charge 0": {"vertical_level_eV": 0.74, "relaxation_energy_eV": 1.01}, "eV in a cell of twice the area": 1.72}}], "U = E(q+1) + E(q−1) − 2E(q), in eV, by q": {"+1": {"HSE06": 0.17, "HISS": 0.18, "TASK": 0.56, "r²SCAN": 0.25}}, "charge_states": [{"charge": "+2", "formation_energy_eV": {"HSE06": 3.04, "HISS": 3.09, "r²SCAN": 3.8}, "in_HSE06": {"net_spin_moment_mu_B": 0, "atoms": [{"atom": "Hf182", "bonds_angstrom": {"O183": 1.949, "O172": 2.009, "O190": 2.029, "O170": 2.055, "O120": 2.059}, "iao_charge": 1.51, "iao_charge_in_the_clean_stack": 1.5}, {"atom": "Hf192", "bonds_angstrom": {"O201": 2.018, "O151": 2.065, "O206": 2.067, "O143": 2.103, "O197": 2.107, "O190": 2.131}, "iao_charge": 1.56, "iao_charge_in_the_clean_stack": 1.55}, {"atom": "Hf191", "bonds_angstrom": {"O171": 1.972, "O197": 2.019, "O105": 2.021, "O164": 2.035, "O110": 2.091}, "iao_charge": 1.58, "iao_charge_in_the_clean_stack": 1.59}, {"atom": "Hf124", "bonds_angstrom": {"O106": 1.968, "O202": 1.985, "O151": 2.068, "O176": 2.092, "O155": 2.146, "O149": 2.422}, "iao_charge": 1.54, "iao_charge_in_the_clean_stack": 1.57}, {"atom": "O197", "bonds_angstrom": {"Hf191": 2.019, "Hf192": 2.107, "Hf115": 2.146}, "bond_angles_degrees": [103.0, 104.2, 151.7], "iao_charge": -0.77, "iao_charge_in_the_clean_stack": -0.81}, {"atom": "O161", "bonds_angstrom": {"Hf116": 2.051, "Hf137": 2.134, "Hf160": 2.17}, "bond_angles_degrees": [89.0, 122.2, 146.0], "iao_charge": -0.78, "iao_charge_in_the_clean_stack": -0.8}, {"atom": "Hf189", "bonds_angstrom": {"O152": 1.988, "O150": 1.997, "O162": 2.076, "O122": 2.082, "O114": 2.108, "H96": 2.192}, "iao_charge": 1.52, "iao_charge_in_the_clean_stack": 1.54}, {"atom": "O204", "bonds_angstrom": {"Hf160": 2.005, "Hf156": 2.007, "Hf116": 2.468}, "bond_angles_degrees": [82.2, 111.8, 150.8], "iao_charge": -0.77, "iao_charge_in_the_clean_stack": -0.78}], "distances_across_the_defect_angstrom": {"Hf182–Hf192": 3.52, "Hf192–Hf191": 4.0, "Hf182–Hf191": 4.62}, "new_bonds_angstrom": {"Hf115–O172": 2.52, "Hf116–O204": 2.47, "Hf124–O149": 2.42}, "broken_bonds_angstrom": {"Hf124–O197": 3.28, "O161–Hf189": 3.0, "Hf189–O204": 3.5}, "largest_move_of_a_host_atom_angstrom": {"within 5 Å": 0.84, "beyond": 0.89}, "included_correction_for_periodic_images_eV": 0.13, "near_atoms_angstrom": {"O197": [0.91, -0.99, 1.24], "Hf192": [1.25, -1.88, -0.64], "Hf182": [-2.08, -0.73, -0.88], "O172": [-1.9, -1.28, 1.04], "O170": [-1.05, 0.23, -2.38], "O164": [1.72, 1.71, 0.99], "Hf191": [0.82, 0.62, 2.45], "O190": [-0.73, -2.15, -1.4], "O171": [-0.67, 1.9, 2.25], "O206": [1.46, -0.96, -2.48], "O151": [2.97, -0.77, -0.43], "O179": [-0.14, 2.5, -2.01], "Hf165": [1.39, 2.85, -0.64], "O196": [2.22, 1.53, -2.02], "Hf215": [0.69, 0.82, -3.24], "O143": [0.33, -3.35, 0.55], "Hf115": [-0.12, -2.53, 2.32], "O120": [-3.28, 0.9, -1.28], "O110": [-0.22, -0.83, 3.54], "O183": [-3.23, -1.93, -1.89], "O201": [1.92, -3.47, -1.69], "Hf116": [3.9, 0.32, -2.07], "O105": [2.14, 1.71, 3.52], "Hf124": [4.19, -1.07, 1.21], "O176": [4.54, 0.98, 1.36], "Hf137": [2.33, -2.65, -3.54], "O155": [3.76, -3.18, 1.18], "O106": [3.86, -0.99, 3.15], "O161": [4.05, -1.53, -2.96], "O149": [5.49, -0.43, -0.73], "O202": [-5.34, -1.9, 1.29], "Hf160": [-5.21, -1.62, -2.34], "O204": [-5.31, 0.13, -3.32], "O114": [3.14, -2.67, -5.4], "O162": [-5.0, -2.97, -3.88], "Hf156": [-5.36, 1.17, -5.04], "O150": [4.8, -0.5, -5.72], "Hf189": [5.23, -2.45, -5.56], "O152": [-4.35, -2.59, -6.48], "O122": [4.88, -4.42, -6.15], "H96": [4.68, -2.29, -7.68]}}, "change of HSE06's formation energy in a cell of twice the area, eV": 0.04}, {"charge": "+1", "formation_energy_eV": {"HSE06": 4.62, "HISS": 4.86, "r²SCAN": 5.08}, "in_HSE06": {"net_spin_moment_mu_B": 1, "atoms": [{"atom": "Hf182", "bonds_angstrom": {"O183": 2.004, "O172": 2.021, "O190": 2.045, "O120": 2.076, "O170": 2.112}, "iao_charge": 1.36, "iao_charge_in_the_clean_stack": 1.5}, {"atom": "Hf192", "bonds_angstrom": {"O151": 2.085, "O201": 2.087, "O190": 2.109, "O143": 2.118, "O197": 2.125, "O206": 2.158}, "iao_charge": 1.39, "iao_charge_in_the_clean_stack": 1.55}, {"atom": "Hf191", "bonds_angstrom": {"O171": 1.997, "O105": 2.016, "O197": 2.021, "O164": 2.027, "O110": 2.104}, "iao_charge": 1.56, "iao_charge_in_the_clean_stack": 1.59}, {"atom": "Hf124", "bonds_angstrom": {"O106": 1.952, "O202": 1.983, "O151": 2.084, "O176": 2.108, "O155": 2.123, "O149": 2.617}, "iao_charge": 1.56, "iao_charge_in_the_clean_stack": 1.57}, {"atom": "O197", "bonds_angstrom": {"Hf191": 2.021, "Hf192": 2.125, "Hf115": 2.15}, "bond_angles_degrees": [101.9, 104.8, 135.1], "iao_charge": -0.76, "iao_charge_in_the_clean_stack": -0.81}, {"atom": "Hf189", "bonds_angstrom": {"O150": 1.993, "O152": 1.996, "O162": 2.082, "O122": 2.098, "O114": 2.104, "H96": 2.292, "O161": 2.767}, "iao_charge": 1.53, "iao_charge_in_the_clean_stack": 1.54}, {"atom": "O204", "bonds_angstrom": {"Hf156": 1.981, "Hf160": 1.982}, "bond_angles_degrees": [160.4], "iao_charge": -0.76, "iao_charge_in_the_clean_stack": -0.78}], "distances_across_the_defect_angstrom": {"Hf182–Hf192": 3.29, "Hf192–Hf191": 3.83, "Hf182–Hf191": 4.45}, "new_bonds_angstrom": {"Hf115–O172": 2.64, "Hf124–O149": 2.62}, "broken_bonds_angstrom": {"Hf124–O197": 2.93, "Hf189–O204": 3.28}, "largest_move_of_a_host_atom_angstrom": {"within 5 Å": 0.47, "beyond": 0.63}, "hirshfeld_spins": {"Hf192": 0.29, "Hf182": 0.28, "Hf191": 0.05, "Hf215": 0.05}, "hyperfine_couplings_MHz": [{"atom": "Hf192", "isotope": "Hf-177", "isotropic": 149.9, "principal_values": [138.4, 142.5, 168.7]}, {"atom": "Hf182", "isotope": "Hf-177", "isotropic": 134.6, "principal_values": [121.5, 122.8, 159.5]}, {"atom": "O170", "isotope": "O-17", "isotropic": -8.6, "principal_values": [-16.3, -4.7, -4.7]}, {"atom": "Hf215", "isotope": "Hf-177", "isotropic": -5.6, "principal_values": [-6.2, -5.6, -5.1]}], "localised_orbitals": [{"eV": 0.62, "spin": "up", "filling": 1.0, "share_on_the_near_atoms": 0.88, "largest_shares": {"Hf182": 0.23, "Hf192": 0.23, "O170": 0.06, "O190": 0.06}}, {"eV": 2.48, "spin": "down", "filling": 0.0, "share_on_the_near_atoms": 0.66, "largest_shares": {"Hf192": 0.14, "Hf182": 0.14, "O164": 0.04, "O170": 0.04}}], "included_correction_for_periodic_images_eV": 0.04, "near_atoms_angstrom": {"O197": [1.19, -1.14, 1.44], "Hf192": [1.16, -1.77, -0.59], "Hf182": [-1.91, -0.64, -0.91], "O172": [-1.89, -1.24, 1.02], "Hf191": [0.79, 0.59, 2.4], "O164": [1.73, 1.69, 0.98], "O190": [-0.69, -2.18, -1.51], "O170": [-1.15, 0.19, -2.7], "O171": [-0.69, 1.91, 2.24], "O151": [2.97, -0.76, -0.41], "O206": [1.61, -0.88, -2.51], "Hf165": [1.32, 2.83, -0.64], "O179": [-0.19, 2.48, -2.04], "O143": [0.24, -3.31, 0.53], "O196": [2.2, 1.6, -2.06], "Hf215": [0.66, 0.84, -3.26], "Hf115": [-0.08, -2.6, 2.37], "O120": [-3.2, 0.93, -1.29], "O110": [-0.26, -0.85, 3.52], "O183": [-3.18, -1.91, -1.8], "O201": [1.89, -3.41, -1.66], "O105": [2.09, 1.67, 3.5], "Hf124": [4.12, -1.11, 1.3], "O176": [4.52, 0.96, 1.36], "O155": [3.76, -3.2, 1.24], "O106": [3.87, -0.98, 3.23], "O161": [4.13, -1.5, -3.04], "O149": [5.49, -0.4, -0.81], "Hf160": [-5.11, -1.57, -2.33], "O202": [-5.38, -1.86, 1.29], "O204": [-5.06, 0.02, -3.51], "O114": [3.1, -2.63, -5.39], "O162": [-4.96, -3.01, -3.83], "Hf156": [-5.34, 1.18, -5.09], "O150": [4.8, -0.48, -5.78], "Hf189": [5.2, -2.4, -5.43], "O152": [-4.4, -2.55, -6.4], "O122": [4.86, -4.37, -6.08], "H96": [4.7, -2.28, -7.66]}}, "change of HSE06's formation energy in a cell of twice the area, eV": 0.04}, {"charge": "0", "formation_energy_eV": {"HSE06": 6.37, "HISS": 6.81, "r²SCAN": 6.61}, "in_HSE06": {"net_spin_moment_mu_B": 0, "atoms": [{"atom": "Hf182", "bonds_angstrom": {"O172": 1.997, "O190": 2.055, "O183": 2.062, "O120": 2.084, "O170": 2.149}, "iao_charge": 1.27, "iao_charge_in_the_clean_stack": 1.5}, {"atom": "Hf192", "bonds_angstrom": {"O151": 2.087, "O190": 2.113, "O143": 2.128, "O201": 2.131, "O197": 2.151, "O206": 2.197}, "iao_charge": 1.3, "iao_charge_in_the_clean_stack": 1.55}, {"atom": "Hf191", "bonds_angstrom": {"O164": 2.015, "O171": 2.02, "O197": 2.049, "O105": 2.085, "O110": 2.127}, "iao_charge": 1.41, "iao_charge_in_the_clean_stack": 1.59}, {"atom": "Hf189", "bonds_angstrom": {"O150": 1.99, "O152": 2.007, "O162": 2.094, "O114": 2.105, "O122": 2.122, "H96": 2.398, "O161": 2.558}, "iao_charge": 1.53, "iao_charge_in_the_clean_stack": 1.54}, {"atom": "O204", "bonds_angstrom": {"Hf156": 1.973, "Hf160": 1.981}, "bond_angles_degrees": [164.9], "iao_charge": -0.76, "iao_charge_in_the_clean_stack": -0.78}], "distances_across_the_defect_angstrom": {"Hf182–Hf192": 3.22, "Hf192–Hf191": 3.55, "Hf182–Hf191": 4.08}, "broken_bonds_angstrom": {"Hf189–O204": 3.06}, "largest_move_of_a_host_atom_angstrom": {"within 5 Å": 0.25, "beyond": 0.45}, "localised_orbitals": [{"eV": 0.99, "spin": "both", "filling": 1.0, "share_on_the_near_atoms": 0.89, "largest_shares": {"Hf182": 0.21, "Hf192": 0.2, "Hf191": 0.11, "O164": 0.06}}], "included_correction_for_periodic_images_eV": 0.0, "near_atoms_angstrom": {"Hf182": [-1.81, -0.58, -0.87], "Hf192": [1.18, -1.72, -0.54], "Hf191": [0.69, 0.53, 2.16], "O197": [1.45, -1.26, 1.54], "O172": [-2.05, -1.23, 1.01], "O164": [1.78, 1.71, 0.94], "O190": [-0.66, -2.15, -1.51], "O170": [-1.17, 0.19, -2.77], "O171": [-0.74, 1.96, 2.22], "O206": [1.68, -0.86, -2.5], "O151": [3.03, -0.78, -0.41], "Hf165": [1.29, 2.8, -0.67], "O179": [-0.2, 2.5, -2.11], "O143": [0.22, -3.27, 0.56], "Hf215": [0.65, 0.82, -3.24], "O196": [2.22, 1.64, -2.1], "O120": [-3.14, 0.97, -1.29], "O110": [-0.3, -0.87, 3.42], "O183": [-3.14, -1.87, -1.78], "O201": [1.87, -3.41, -1.65], "O105": [1.97, 1.62, 3.39], "O161": [4.18, -1.5, -3.12], "Hf160": [-5.03, -1.55, -2.33], "O204": [-4.95, -0.08, -3.66], "O114": [3.08, -2.6, -5.4], "O162": [-4.91, -3.05, -3.8], "Hf156": [-5.32, 1.18, -5.13], "O150": [4.8, -0.47, -5.84], "Hf189": [5.17, -2.35, -5.32], "O152": [-4.44, -2.49, -6.33], "O122": [4.86, -4.33, -6.02], "H96": [4.74, -2.28, -7.68]}}, "change of HSE06's formation energy in a cell of twice the area, eV": 0.02, "higher_forms_without_the_electronic_search": {"r²SCAN": [{"eV_higher": 0.24, "net_spin_moment_mu_B": 0, "new_bonds_angstrom": {"O172–Hf191": 2.22}, "broken_bonds_angstrom": {"O105–Hf191": 3.19}}]}}], "to_add_to_HSE06's_formation_energies_eV": {"with O from amorphous HfO₂ that is in equilibrium with the element Hf": -5.2}, "agreement_of_the_functionals": {"formation_energies_of_one_sign": "3 of 3"}, "run_times": ["r²SCAN relaxation in our DFT code (215 atoms): 188 s on 16 vCPUs (AMD EPYC).", "search of the defect's forms with the learned potential PET-MAD, 2 runs (214 atoms): 245 to 257 s each on 16 vCPUs (AMD EPYC, Intel Xeon).", "r²SCAN single point with a search for lower states in our DFT code (215 atoms): 187 s on 32 vCPUs (AMD EPYC).", "r²SCAN rough single points on the proposed forms in our DFT code, 2 runs (214 atoms): 98 to 143 s each on 16 vCPUs (AMD EPYC, AMD EPYC 9755).", "r²SCAN relaxation in our DFT code, 9 runs (214 to 215 atoms): 14 to 35 s each on one H100.", "relaxations with a learned potential, and not DFT, 6 runs (214 atoms): 7 to 12 s each on one shared H100.", "r²SCAN single point with a search for lower states in our DFT code, 3 runs (214 atoms): 18 to 31 s each on one H100.", "HSE06 relaxation in our DFT code (215 atoms): 30 s on one H200.", "HSE06 single point with a search for lower states in our DFT code (215 atoms): 75 s on one H200.", "HSE06 relaxation in our DFT code, 7 runs (214 to 430 atoms): 22 to 143 s each on one H100.", "HSE06 single point with a search for lower states in our DFT code, 5 runs (214 atoms): 60 to 78 s each on one H100.", "HISS single point with a search for lower states in our DFT code, 3 runs (214 atoms): 78 to 96 s each on one H100.", "HISS single point with a search for lower states in our DFT code (215 atoms): 84 s on one H200.", "TASK single point with a search for lower states in our DFT code, 3 runs (214 atoms): 20 to 34 s each on one H100.", "TASK single point with a search for lower states in our DFT code (215 atoms): 180 s on 32 vCPUs (AMD EPYC)."]}